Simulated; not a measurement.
{"formula": "InGa3N4", "space_group": "Cm", "property": "pair of antisites", "of": {"defect": "Ga and In on each other's sites", "charge": 0}, "method": {"name": "r²SCAN supercell, relaxed in a fixed cell", "program": "dft", "known_error": "It wasn't checked against measurement; in seven tests a larger cell changed it by up to 0.34 eV, and may change it by more where the two atoms aren't neighbours or leave their sites."}, "notes": ["Two nearby atoms of unlike elements, from among Ga and In, were exchanged in a supercell of 80 atoms that repeats every 10.2 Å, and all atoms were relaxed in the fixed cell.", "Only the neutral defect was calculated, though in a crystal with a gap a charged one may cost less.", "An element's sites are numbered in the order in which the structure lists them.", "The remaining notes are on the crystal's structure and ground state.", "The gap in r²SCAN is typically 20 to 30% too narrow, by our tests."], "structure": {"cell": {"a": 12.063, "b": 3.266, "c": 5.681, "beta": 117.8}, "sites": [["In", "2a", 0, 0, 0], ["Ga", "2a", 0.2459, 0, 0.5812], ["Ga", "2a", 0.4981, 0, 0.5038], ["Ga", "2a", 0.7542, 0, 0.0913], ["N", "2a", 0.1994, 0, 0.1997], ["N", "2a", 0.4265, 0, 0.7427], ["N", "2a", 0.6864, 0, 0.6925], ["N", "2a", 0.9374, 0, 0.2919]], "relaxed_in": "r²SCAN", "starting_structure": "an ordered model of a disordered alloy, made by putting other elements into a structure from the Materials Project or the Crystallography Open Database and relaxing it with the learned potential PET-OMat"}, "values": {"energy_to_exchange_two_nearby_atoms_eV": -0.51}, "ground_state": {"method": "r²SCAN", "program": "dft", "energy_above_hull_meV_per_atom": 55, "magnetic_order": "none"}, "notes_on_the_results": {"notes": ["The cheapest pair is Ga3–In (3.29 Å), whose exchange takes −0.51 eV. Since that is below zero, the crystal is lower with some atoms exchanged than in this order.", "The mean distance to the atoms that were nearest to each site goes from 1.98 to 2.15 Å with In on Ga3's site (4 N) and from 2.11 to 1.94 Å with Ga on In's site (4 N).", "The crystal's gap in r²SCAN is 1.39 eV, and the swap leaves no level deep in it, and no free electrons or holes.", "A learned potential (PET-OMat) gave DFT its first guesses, and found no other low minimum by pushing the atoms around this pair, leaving aside any in which it goes back. Also relaxed: Ga3–In (3.24 Å), 0.02 eV higher; Ga1–In (3.25 Å), 0.02 eV higher; Ga1–In (3.30 Å), 0.03 eV higher; Ga2–In (3.30 Å), 0.19 eV higher; Ga2–In (3.25 Å), 0.20 eV higher."]}, "run_times": {"this_property": ["The learned potential PET-OMat, relaxations of a supercell with an antisite pair (80 atoms, 6 defect positions): 28 s on 16 vCPUs (AMD EPYC).", "r²SCAN relaxation in a fixed cell, 7 runs (80 atoms, 9 k-points): from 23 s (4 steps) to 42 s (5 steps) on 16 vCPUs (AMD EPYC), summing to 3.9 min.", "r²SCAN single point, 16 runs (80 atoms): from 40 s (9 k-points, spin-polarised) to 80 s (3×3×3 k-mesh) on 16 vCPUs (AMD EPYC), summing to 14 min.", "r²SCAN single point, 2 runs (8 atoms): 11 s (90 k-points) and 17 s (270 k-points) on 4 vCPUs (Intel Xeon).", "Together these used 4.9 vCPU-hours.", "Its runs, timed or not, include those on the perfect crystal."]}}